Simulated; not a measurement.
{"formula": "NaLiSr2Br6", "space_group": "R3", "property": "band gap", "method": {"name": "HSE06, without phonons or spin–orbit coupling, but for the values that name the coupling", "program": "dft"}, "notes": ["The change that spin–orbit coupling makes to the gap is from HSE06 made self-consistent with it."], "values": {"band_gap_eV": 5.74, "gap_type": "direct", "valence_top_at": "Γ", "conduction_bottom_at": "Γ", "least_direct_gap_eV": 5.74, "band_gap_with_spin_orbit_eV": 5.58, "least_direct_gap_with_spin_orbit_eV": 5.58}, "structure": {"cell": {"a": 7.382, "c": 19.726}, "sites": [["Na", "3a", 0, 0, 0], ["Li", "3a", 0, 0, 0.4992], ["Sr", "3a", 0, 0, 0.2996], ["Sr", "3a", 0, 0, 0.8014], ["Br", "9b", 0.042, 0.3332, 0.571], ["Br", "9b", 0.0509, 0.6968, 0.0748]], "relaxed_in": "r²SCAN+rVV10", "starting_structure": "a calculated one from the Alexandria database"}, "ground_state": {"method": "r²SCAN+rVV10", "program": "dft", "energy_above_hull_meV_per_atom": 47, "band_gap_eV": 5.15, "magnetic_order": "none"}, "notes_on_the_results": {"on_the_method": {"known_error": "In our tests on ten ionic halides to which it gave 4 to 6 eV, HSE06 was 1.1 to 2.6 eV narrower than the measured band gap."}}, "run_times": {"this_property": ["HSE06 single point with band energies (10 atoms, 16 k-points, bands at 2 k-points): 20 s on 16 vCPUs (Intel Xeon).", "r²SCAN+SOC single point with band energies (10 atoms, 25 k-points, with a search for the band edges over many further k-points): 7 s on 16 vCPUs (Intel Xeon).", "HSE06+SOC single point (10 atoms, 16 k-points): 45 s on 16 vCPUs (Intel Xeon).", "r²SCAN single point, 2 runs (10 atoms): 5 s (3×3×3 k-mesh) and 9 s (5×5×5 k-mesh) on 4 vCPUs (AMD EPYC).", "r²SCAN single point with band energies, 2 runs (10 atoms, 3×3×3 k-mesh): 9 s (bands at 3 k-points) and 20 s (bands at 40 k-points) on 4 vCPUs (Intel Xeon).", "Together these used 22 vCPU-minutes."]}}